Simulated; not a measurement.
{"formula": "LaPtGa", "space_group": "Pnma", "property": "shifts of the vibrations at Γ with pressure", "method": {"name": "harmonic modes at Γ, from force constants by perturbation theory in r²SCAN, in cells with 2% less and more volume, with the shape and atoms relaxed", "program": "Our DFT code, with our own scripts for the modes and their slopes", "known_error": "In our only test on a metal, Sb, the slope was nearly twice the measured one, while in 14 insulators without moments, half of 62 measured slopes, all under 10 cm⁻¹ per GPa, were met within 0.4."}, "notes": ["A Grüneisen parameter is −d ln ν/d ln V, and a slope is that times the frequency over the bulk modulus, both at zero pressure and 0 K.", "Under 50 cm⁻¹ neither a Grüneisen parameter nor a slope counts as a value, since a small error in the forces can change them much.", "In our tests, two codes' Grüneisen parameters differed by up to 0.15 for lines above 170 cm⁻¹, and mostly by up to 0.4 for those from 90 to 150, and none under 90 was compared. For a line near 90 cm⁻¹ that pressure softens fast, they were −5.9 and −4.4.", "In our tests on 20 non-magnetic metals in r²SCAN, 1.5 times the k-points along each axis changed the highest line's Grüneisen parameter by 3% or less in 18, and by 10 and 14% in the other two.", "The k-points can move a metal's low modes far: in our tests a denser mesh raised one by half in one metal, and made a large imaginary one real in another.", "The values leave out spin–orbit coupling."], "caution": "Some of these results are doubtful; see the notes after them.", "structure": {"cell": {"a": 7.28, "b": 4.54, "c": 7.839}, "sites": [["La", "4c", 0.0244, 0.25, 0.1948], ["Pt", "4c", 0.2848, 0.25, 0.9002], ["Ga", "4c", 0.1623, 0.25, 0.5746]], "relaxed_in": "r²SCAN", "starting_structure": "a calculated one from the Materials Project"}, "values": {"highest_mode_slope_cm-1_per_GPa": 2.9, "highest_mode_gruneisen_parameter": 1.56, "least_gruneisen_parameter_of_modes_from_50_cm-1": 1.3, "modes": [{"frequency_cm-1": 44, "symmetry": "Ag", "allowed_in": "Raman", "gruneisen_parameter": null, "slope_cm-1_per_GPa": null, "kinetic_energy_and_motion": "Pt 52%, La 29%, Ga 20%"}, {"frequency_cm-1": 67, "symmetry": "Ag", "allowed_in": "Raman", "gruneisen_parameter": 1.8, "slope_cm-1_per_GPa": 1.2, "kinetic_energy_and_motion": "Pt 93%"}, {"frequency_cm-1": 68, "symmetry": "B3g", "allowed_in": "Raman", "gruneisen_parameter": 2.1, "slope_cm-1_per_GPa": 1.4, "kinetic_energy_and_motion": "Pt 89%"}, {"frequency_cm-1": 68, "symmetry": "B1u", "allowed_in": "infrared", "gruneisen_parameter": 2.5, "slope_cm-1_per_GPa": 1.7, "kinetic_energy_and_motion": "Pt 87%"}, {"frequency_cm-1": 68, "symmetry": "Au", "allowed_in": "neither Raman nor infrared", "gruneisen_parameter": 2.1, "slope_cm-1_per_GPa": 1.4, "kinetic_energy_and_motion": "Pt 74%, La 17%"}, {"frequency_cm-1": 71, "symmetry": "B1g", "allowed_in": "Raman", "gruneisen_parameter": 1.6, "slope_cm-1_per_GPa": 1.1, "kinetic_energy_and_motion": "Pt 61%, La 37%"}, {"frequency_cm-1": 74, "symmetry": "B3u", "allowed_in": "infrared", "gruneisen_parameter": 2.8, "slope_cm-1_per_GPa": 2.1, "kinetic_energy_and_motion": "Pt 54%, La 38%"}, {"frequency_cm-1": 77, "symmetry": "B1g", "allowed_in": "Raman", "gruneisen_parameter": 2.8, "slope_cm-1_per_GPa": 2.2, "kinetic_energy_and_motion": "La 45%, Pt 35%, Ga 21%"}, {"frequency_cm-1": 78, "symmetry": "Ag", "allowed_in": "Raman", "gruneisen_parameter": 2.9, "slope_cm-1_per_GPa": 2.2, "kinetic_energy_and_motion": "La 70%, Pt 25%"}, {"frequency_cm-1": 82, "symmetry": "B2g", "allowed_in": "Raman", "gruneisen_parameter": 2.0, "slope_cm-1_per_GPa": 1.7, "kinetic_energy_and_motion": "Pt 81%, La 15%"}, {"frequency_cm-1": 84, "symmetry": "B2g", "allowed_in": "Raman", "gruneisen_parameter": 2.5, "slope_cm-1_per_GPa": 2.1, "kinetic_energy_and_motion": "Pt 76%, La 17%"}, {"frequency_cm-1": 86, "symmetry": "Au", "allowed_in": "neither Raman nor infrared", "gruneisen_parameter": 2.2, "slope_cm-1_per_GPa": 1.9, "kinetic_energy_and_motion": "La 81%, Pt 19%"}, {"frequency_cm-1": 86, "symmetry": "B3u", "allowed_in": "infrared", "gruneisen_parameter": 3.0, "slope_cm-1_per_GPa": 2.6, "kinetic_energy_and_motion": "La 66%, Pt 23%"}, {"frequency_cm-1": 97, "symmetry": "B2u", "allowed_in": "infrared", "gruneisen_parameter": 2.8, "slope_cm-1_per_GPa": 2.7, "kinetic_energy_and_motion": "La 53%, Pt 46%"}, {"frequency_cm-1": 97, "symmetry": "B3u", "allowed_in": "infrared", "gruneisen_parameter": 2.6, "slope_cm-1_per_GPa": 2.5, "kinetic_energy_and_motion": "Pt 71%, La 25%"}, {"frequency_cm-1": 98, "symmetry": "B1u", "allowed_in": "infrared", "gruneisen_parameter": 2.3, "slope_cm-1_per_GPa": 2.2, "kinetic_energy_and_motion": "Pt 46%, La 44%"}, {"frequency_cm-1": 100, "symmetry": "Ag", "allowed_in": "Raman", "gruneisen_parameter": 2.6, "slope_cm-1_per_GPa": 2.6, "kinetic_energy_and_motion": "La 50%, Ga 29%, Pt 21%"}, {"frequency_cm-1": 101, "symmetry": "B3g", "allowed_in": "Raman", "gruneisen_parameter": 1.7, "slope_cm-1_per_GPa": 1.7, "kinetic_energy_and_motion": "La 96%"}, {"frequency_cm-1": 108, "symmetry": "B2g", "allowed_in": "Raman", "gruneisen_parameter": 1.3, "slope_cm-1_per_GPa": 1.4, "kinetic_energy_and_motion": "La 39%, Pt 35%, Ga 26%"}, {"frequency_cm-1": 110, "symmetry": "B1u", "allowed_in": "infrared", "gruneisen_parameter": 2.7, "slope_cm-1_per_GPa": 3.0, "kinetic_energy_and_motion": "Ga 42%, La 42%, Pt 16%"}, {"frequency_cm-1": 114, "symmetry": "B2g", "allowed_in": "Raman", "gruneisen_parameter": 2.3, "slope_cm-1_per_GPa": 2.6, "kinetic_energy_and_motion": "La 73%, Ga 21%"}, {"frequency_cm-1": 139, "symmetry": "B3u", "allowed_in": "infrared", "gruneisen_parameter": 2.4, "slope_cm-1_per_GPa": 3.4, "kinetic_energy_and_motion": "Ga 78%, La 19%"}, {"frequency_cm-1": 142, "symmetry": "B1u", "allowed_in": "infrared", "gruneisen_parameter": 2.3, "slope_cm-1_per_GPa": 3.3, "kinetic_energy_and_motion": "La 53%, Ga 47%"}, {"frequency_cm-1": 143, "symmetry": "B2g", "allowed_in": "Raman", "gruneisen_parameter": 2.1, "slope_cm-1_per_GPa": 3.0, "kinetic_energy_and_motion": "Ga 76%, La 24%"}, {"frequency_cm-1": 151, "symmetry": "Ag", "allowed_in": "Raman", "gruneisen_parameter": 2.4, "slope_cm-1_per_GPa": 3.6, "kinetic_energy_and_motion": "Ga 64%, La 32%"}, {"frequency_cm-1": 159, "symmetry": "Au", "allowed_in": "neither Raman nor infrared", "gruneisen_parameter": 1.6, "slope_cm-1_per_GPa": 2.5, "kinetic_energy_and_motion": "Ga 91%"}, {"frequency_cm-1": 162, "symmetry": "B2u", "allowed_in": "infrared", "gruneisen_parameter": 1.6, "slope_cm-1_per_GPa": 2.6, "kinetic_energy_and_motion": "Ga 82%"}, {"frequency_cm-1": 162, "symmetry": "B3g", "allowed_in": "Raman", "gruneisen_parameter": 1.6, "slope_cm-1_per_GPa": 2.6, "kinetic_energy_and_motion": "Ga 85%"}, {"frequency_cm-1": 164, "symmetry": "Ag", "allowed_in": "Raman", "gruneisen_parameter": 2.0, "slope_cm-1_per_GPa": 3.2, "kinetic_energy_and_motion": "Ga 82%"}, {"frequency_cm-1": 172, "symmetry": "B1u", "allowed_in": "infrared", "gruneisen_parameter": 1.95, "slope_cm-1_per_GPa": 3.3, "kinetic_energy_and_motion": "Ga 77%, La 19%"}, {"frequency_cm-1": 172, "symmetry": "B3u", "allowed_in": "infrared", "gruneisen_parameter": 1.72, "slope_cm-1_per_GPa": 3.0, "kinetic_energy_and_motion": "Ga 81%, La 19%"}, {"frequency_cm-1": 176, "symmetry": "B1g", "allowed_in": "Raman", "gruneisen_parameter": 1.57, "slope_cm-1_per_GPa": 2.8, "kinetic_energy_and_motion": "Ga 78%, La 18%"}, {"frequency_cm-1": 183, "symmetry": "B2g", "allowed_in": "Raman", "gruneisen_parameter": 1.56, "slope_cm-1_per_GPa": 2.9, "kinetic_energy_and_motion": "Ga 68%, La 32%"}], "bulk_modulus_GPa": 100, "percent_change_of_axes_for_1_percent_of_volume": {"a": 0.46, "b": 0.23, "c": 0.31}}, "ground_state": {"method": "r²SCAN", "program": "our DFT code", "energy_above_hull_meV_per_atom": 0, "magnetic_order": "none"}, "notes_on_the_results": {"notes": ["If it's really a metal, free electrons largely hide the infrared lines.", "A separate calculation of its harmonic spectrum, by frozen waves, found no imaginary mode at its own wavevectors.", "The remaining notes are on the crystal's structure and ground state.", "Only estimates put some other structures of this formula higher, so one may still be lower. They rest partly on a stored DFT result in ABINIT's r²SCAN, shifted by a fit to the scale of our DFT code's r²SCAN, and partly on a structure that a learned potential relaxed, and DFT didn't."]}, "run_times": {"this_property": ["Our DFT code, r²SCAN relaxation in a fixed cell, 8 runs (12 atoms, 350 k-points): from 14 s to 41 s (both of those: 2 steps) on 16 vCPUs, summing to 3.4 min.", "Our DFT code, r²SCAN DFPT Γ-point phonons with their ground state, 3 runs (12 atoms, 350 k-points): 17 to 39 min each on 16 vCPUs, summing to 74 min.", "Together these used 21 vCPU-hours."]}}